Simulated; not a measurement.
{"formula": "ZnBeTe2", "space_group": "Pmn2_1", "property": "spin–orbit splittings at the band edges", "method": {"name": "r²SCAN with spin–orbit coupling", "program": "dft", "known_error": "In our tests on 11 semiconductors with no atom heavier than tellurium, r²SCAN's split-off energies were typically 5% under the measured ones (in Carrier and Wei, arXiv:cond-mat/0403409), while its gaps are usually too narrow, and its spin splittings have had only one test against measurement (Sakano et al., arXiv:1205.3005)."}, "notes": ["The bands, and so the gap, were made self-consistent with spin–orbit coupling, with no atom moved.", "Coordinates of k are in the reciprocal axes of the conventional cell.", "The remaining notes are on the crystal's structure and ground state.", "The gap in r²SCAN+rVV10 is typically 20 to 30% too narrow, by our tests.", "With spin–orbit coupling a gap in r²SCAN+rVV10 is usually too narrow, so it needn't be nearer the real one than the gap without."], "caution": "Some of these results are doubtful; see the notes after them.", "values": {"r²SCAN_gap_without_the_coupling_eV": 2.15, "r²SCAN_gap_with_the_coupling_eV": 1.91, "valence_top_at": "Γ", "conduction_bottom_at": "near k = (0.48, 0.5, 0)", "valence_spin_splitting_meV": 0, "valence_spin_splitting_coefficient_α_eV_Å": 0.12, "conduction_spin_splitting_meV": 32, "conduction_spin_splitting_coefficient_α_eV_Å": 0.51}, "structure": {"cell": {"a": 4.121, "b": 7.19, "c": 6.796}, "sites": [["Zn", "2a", 0, 0.0901, 0], ["Be", "2a", 0, 0.4222, 0.4972], ["Te", "2a", 0, 0.1013, 0.3837], ["Te", "2a", 0, 0.4316, 0.8623]], "relaxed_in": "r²SCAN+rVV10", "starting_structure": "a calculated one from the Alexandria database"}, "ground_state": {"method": "r²SCAN+rVV10", "program": "dft", "energy_above_hull_meV_per_atom": 24, "magnetic_order": "none"}, "notes_on_the_results": {"notes": ["Without the coupling, the valence edge at Γ has three levels within 326 meV. With it, the second pair of levels there lies 191 meV lower than the first, and the third 992 meV lower. The closest fit to one threefold level has a split-off energy of 866 meV. That doesn't count as a value, since levels so far apart may be unrelated, and fit by chance.", "Without the coupling, the conduction edge isn't a threefold level that lies clear of the other bands, so it gets no split-off energy.", "Spins at the valence edge: the band's two branches lie within 1 meV of each other. Near Γ they part by 2αk, with a linear coefficient α of 0.12 eV Å along [1 0 0] and next to nothing across it. The spins keep mostly to one axis, along [0 1 0]. Their component along it makes up 98% of their squared length, with each direction of k weighted by its splitting squared. By the same measure, Rashba's pattern makes up 62%.", "Spins at the conduction edge: the band's two branches lie 32 meV apart. The edge lies 0.032 Å⁻¹ from the zone-boundary point k = (0.5, 0.5, 0), where time reversal makes them meet, and 7.8 meV lower than the band there. Near that point they part by 2αk, with a linear coefficient α of 0.51 eV Å along [1 0 0] and next to nothing across it. The spins keep mostly to one axis, along [0 1 0]. Their component along it makes up 100% of their squared length, with each direction of k weighted by its splitting squared. By the same measure, Rashba's pattern makes up 50%."]}, "run_times": {"this_property": ["r²SCAN single point, 2 runs (8 atoms): 4 s (54 k-points) and 10 s (180 k-points) on 4 vCPUs (AMD EPYC).", "r²SCAN single point with band energies, 4 runs (8 atoms, 54 k-points): from 6 s (bands at 7 k-points) to 14 s (bands at 78 k-points) on 4 vCPUs (AMD EPYC), summing to 34 s.", "r²SCAN+SOC single point with band energies (8 atoms, 54 k-points, with a search for the band edges over many further k-points): 23 s on 16 vCPUs (AMD EPYC).", "Together these used 9.3 vCPU-minutes."]}}